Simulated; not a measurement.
{"formula": "HfTi2Au6", "space_group": "C2/m", "property": "Bader charges", "method": {"name": "r²SCAN, with Bader's analysis of the density", "program": "our DFT code", "known_error": "In our tests on over 100 crystals, our DFT code's and VASP's mean charges of an element differed by 0.01 e in the median, and by about 0.3 e at most, in perchlorates, where our DFT code's match a calculation with all the electrons."}, "notes": ["A Bader charge is not an oxidation state: in a salt it's usually smaller, and in an alloy it also counts how the atoms share the space.", "Our own script averages the atoms' charges, and gives any maximum of the density on a bond between two like atoms of a non-metal or metalloid to those atoms.", "Electrons between the atoms, as in an electride, count as an atom's unless the density has a maximum there.", "The values leave out spin–orbit coupling.", "The remaining notes are on the crystal's structure and ground state.", "r²SCAN can give a metal moments that are too large, or that the real one lacks, and can choose the wrong order."], "values": {"mean_charges_e": {"Hf": 1.9, "Ti": 1.53, "Au": -0.83}, "mean_basin_volumes_Å3": {"Hf": 12.6, "Ti": 10.5, "Au": 20.8}}, "structure": {"cell": {"a": 4.93, "b": 15.04, "c": 4.93, "beta": 119.91}, "sites": [["Hf", "2a", 0, 0, 0], ["Ti", "4h", 0, 0.1669, 0.5], ["Au", "4i", 0.3295, 0, 0.6665], ["Au", "8j", 0.1662, 0.3334, 0.8348]], "relaxed_in": "r²SCAN", "starting_structure": "a calculated one from the Alexandria database"}, "ground_state": {"method": "r²SCAN", "program": "our DFT code", "energy_above_hull_meV_per_atom": 84, "magnetic_order": "antiferromagnetic"}, "run_times": {"this_property": ["Our DFT code, r²SCAN single point with Bader charges (18 atoms, 300 k-points, spin-polarised): 2.6 min on 16 vCPUs (Intel Xeon)."]}}